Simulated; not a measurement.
{"formula": "MgCoP", "space_group": "Pnma", "property": "relaxed structure and formation energy", "method": {"name": "r²SCAN", "program": "dft", "known_error": "On magnetic metals in our tests, it missed measured formation enthalpies by 0.08 eV per atom and volumes by 2% on average. Its competing phases and elements may have used any of our builds. Put on one zero, their energies agreed within 0.13 meV per atom in nine of ten, but about one magnetic run in fifty ended in another state."}, "notes": ["A learned potential took the relaxation's first steps, and DFT finished it. No distortion of lower symmetry was looked for, except any that an order of spins or orbitals brings, so the crystal may be unstable against one.", "The hull is built from a list of measured and predicted phases of these elements, in the same method. Most of those were relaxed by a learned potential and then loosely by DFT, which in a few left the potential's cell as it was.", "In our tests the cohesive energies of 22 transition metals missed by 0.4 eV per atom on average, and a compound carries its elements' errors in proportion.", "The states at the Fermi level are averaged over about 0.1 eV.", "The formation energy is relative to hcp Mg, ferromagnetic fcc Co (lower in r²SCAN than its usual form) and black P (measured enthalpies usually start from red P or else from white P, which lies higher).", "Our list of phases has no other structure of this formula, so none was compared.", "r²SCAN puts the magnetic metals Cr, Fe and Co too low in energy beside many of their compounds, so one that has been made can seem unstable, most of all where that element is among its competing phases. In our tests, the formation energies of CoSb, Co₂P, Zr₂Co, HfCo₂, FeGe, FeSi and Cr₃Si lay about 0.1 to 0.2 eV per atom above measured ones, but those of Pt's alloys with Cr or Fe (CrPt₃, FePt, FePt₃ and Fe₃Pt) lay about as far below.", "r²SCAN can give a metal moments that are too large, or that the real one lacks, and can choose the wrong order."], "values": {"formation_energy_eV_per_atom": -0.568, "energy_above_hull_meV_per_atom": 53, "cohesive_energy_eV_per_atom": 3.84, "band_gap_eV": 0.0, "states_at_fermi_level_per_eV_per_atom": 0.42, "unenhanced_sommerfeld_coefficient_mJ_per_K2_per_mol_of_atoms": 0.99, "density_g_per_cm3": 4.87, "volume_Å3_per_atom": 12.98, "magnetic_order": "antiferromagnetic", "kind_of_order_is_decided_in_this_method": true, "net_moment_μB_per_formula_unit": 0.0, "dimensions_of_bonding": 3, "is_polar": false, "nearest_neighbours_Å": {"Co–P": 2.25, "Mg–P": 2.63}, "neighbours": {"Mg": "5 P (2 at 2.63, 1 at 2.65 and 2 at 2.67 Å) and 4 Co (1 at 2.67 and 3 at 2.74 Å) [1 more P at 3.22 Å]", "Co": "4 P (1 at 2.25, 2 at 2.26 and 1 at 2.32 Å), 4 Mg (1 at 2.67 and 3 at 2.74 Å) and 2 Co at 2.75 Å [CoP₄ tetrahedron, angles 102 to 115°]", "P": "4 Co (1 at 2.25, 2 at 2.26 and 1 at 2.32 Å) and 5 Mg (2 at 2.63, 1 at 2.65 and 2 at 2.67 Å)"}, "shortest_distances_of_other_pairs_Å": {"Mg–Mg": 3.05}, "lowest_mixture_of_other_formulas": [{"formula": "Mg3P2", "space_group": "Ia-3", "share_of_atoms": 0.49, "formation_energy_eV_per_atom": -0.824, "structure_is_from": "the Materials Project"}, {"formula": "Mg2Co12P7", "space_group": "P-6", "share_of_atoms": 0.412, "formation_energy_eV_per_atom": -0.528, "structure_is_from": "the Materials Project"}, {"formula": "Co", "share_of_atoms": 0.098}], "energy_above_that_mixture_meV_per_atom": 53}, "structure": {"cell": {"a": 6.211, "b": 3.77, "c": 6.654}, "sites": [["Mg", "4c", 0.0074, 0.25, 0.1796], ["Co", "4c", 0.1477, 0.25, 0.5591], ["P", "4c", 0.2904, 0.25, 0.881]], "relaxed_in": "r²SCAN", "before_relaxation": {"source": "a calculated one from the Open Quantum Materials Database", "space_group": "Pnma", "cell": {"a": 6.219, "b": 3.775, "c": 6.691}, "sites": [["Mg", "4c", 0.0085, 0.25, 0.179], ["Co", "4c", 0.1485, 0.25, 0.5605], ["P", "4c", 0.2905, 0.25, 0.8802]]}}, "notes_on_the_results": {"notes": ["Through its 5 P, Mg shares edges with 6 Mg and 6 Co, and corners with 8 Mg (Mg–P–Mg 134 to 139°) and 8 Co. Through its 4 P, Co shares edges with 6 Mg and 2 Co, and corners with 8 Mg and 8 Co (Co–P–Co 113 to 123°).", "The relaxed crystal is itself among the listed phases, one from OQMD."]}, "run_times": {"relaxation_and_ground_state": ["The learned potential PET-OMat, first guess at the structure, which DFT may not use (12 atoms): 6 s on 4 vCPUs (AMD EPYC).", "r²SCAN single point, 2 runs (12 atoms): 10 s (300 k-points, light settings) and 15 s (60 k-points, spin-polarised) on 4 vCPUs (AMD EPYC).", "r²SCAN single point, 17 runs (spin-polarised): from 9 s (12 atoms, 320 k-points, light settings) to 41 s (24 atoms, 189 k-points, light settings) on 16 vCPUs (AMD EPYC), summing to 5.5 min.", "r²SCAN relaxation, 2 runs (12 atoms, spin-polarised, 5 steps): 16 s (224 k-points) and 35 s (600 k-points) on 16 vCPUs (AMD EPYC).", "r²SCAN single point, 2 runs (12 atoms, 300 k-points, spin-polarised, light settings): 90 s to 1.7 min each on 16 vCPUs (AMD EPYC).", "r²SCAN single point with band energies (12 atoms, 600 k-points, bands at 395 k-points, spin-polarised): 34 s on 16 vCPUs (AMD EPYC).", "Together these used 2.7 vCPU-hours."]}}